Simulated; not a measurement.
{"property": "local vibrational modes of a defect", "host": "germanium", "formula": "Ge", "defect": "Bi on a site of Ge paired with C on a site of Ge", "symbol": "Bi_Ge–C_Ge", "charge": "-1", "space_group_of_the_host": "Fd-3m", "series": ["Local modes of C on a site of Ge paired with another defect, in germanium", "Local modes of Bi_Ge–C_Ge in germanium, by charge", "Local modes of Bi_Ge–C_Ge(-1) across hosts"], "method": "Every value is calculated by DFT, and not measured, in the plane-wave PAW program VASP 6.6.1, and is in the meta-GGA r²SCAN unless it's under another method's name. The cell has 64 sites, on the measured lattice (at 298 K, doi:10.1107/S0021889875010965), with a shifted 2×2×2 k-mesh, a cutoff of 500 eV and the PAW files Bi_d_GW, C_GW_new and Ge_d. Its charge has a uniform background, and its forces no correction for that. Each run began with a rough one in PBEsol, from neutral atoms, whose mismatch in charge can set off a BRMIX warning there. The form and spin that it starts from were the lowest at this charge in HSE06, in a search of many sites, shapes and spins in our DFT code, on an earlier build, in which this charge is stable for some Fermi levels. That leaves out states whose carrier spreads into the host's bands. Such a search misses a lower form in about 4% of cases. r²SCAN relaxed that start, and moved the light atom (C#1) by ±0.02 Å along three axes. The other force constants began as the perfect supercell's in r²SCAN, with guessed springs for new bonds. Those that a local mode needs were then calculated, by further moves along it, until at least 95% of it lay along calculated moves. That analysis is by our own code. To compare methods, the GGAs PBEsol and RPBE were each set to relax the defect in that cell, and to move it there along the highest of those modes, up to three (only the highest of a degenerate set), allowing for a small change in their shape. All keep that one lattice. Each method's own would change its values. There is no dispersion term, spin–orbit coupling, temperature or zero-point expansion of the lattice.", "lab_check": "For modes of heavier atoms, r²SCAN passed a check against 45 measured lines in semiconductors, with none in an oxide. It found no mode for one. Its harmonic values of the rest were 2.0% off on average and 9% at worst, and its changes between defects in one host were 8% off, with the right sign in 269 of the 270 that were over 3%. HSE06 was about 2% off, and PBEsol and RPBE 3 to 4% too low. Over both H and heavier atoms, 45 isotope shifts were 4.6% off. Most of the measured lines were read in abstracts, reviews and tables, and no mode in a gap of the host's bands was among them.", "known_error": "No larger cell was tried in this host. In silicon, a cell of this size with this k-mesh mostly gave wavenumbers up to 3% lower than one of 216 sites, and another structure for H beside Pt or Ag. Harder PAW files at 950 eV changed 115 defects' modes by 0.5% on average and 7% at most. Moving every atom changed three defects' by at most 0.2%. A mode near a band's edge can count as local in one cell and not in another, and one can be missed if it's weakly localised, above all in a gap, or if it lies mostly on a displaced neighbour. Under 1,000 cm⁻¹ HSE06's values, which come from its forces, are now and then rough. ", "definitions": "A local mode here lies outside the perfect crystal's phonon bands (over 1% above their top, or in a gap and 2.5% clear of them), and has at least 30% of its kinetic energy on the light atoms and their neighbours. The defect's other atoms may have modes of their own, which are given apart, and only where they were calculated and lie over 2% above the bands. The point group is that of the atoms within about 3 Å of the defect, to 0.05 Å. Modes that it makes degenerate are given as one, at their mean, since the cell's shape and its k-points can split them, and can lower the point group too. Wavenumbers are harmonic unless they're called anharmonic, and are for each element's commonest isotope. Whether a mode shows in infrared absorption or Raman scattering isn't calculated. A light atom's force constants and own wavenumbers are with every other atom held, along its three principal axes, and aren't lines of a spectrum. Its quartiles are those of the wavenumbers among which its kinetic energy along that axis is shared once all atoms move. Inside the host's bands these are rough, since they rest mostly on the perfect crystal's force constants, and are no sharp lines. A small v is a vacancy.", "notes": ["In the search this charge was stable over less than 0.15 eV of Fermi levels in HSE06 and not stable in r²SCAN, so it may not occur in equilibrium.", "In the search r²SCAN preferred a somewhat different structure, so in r²SCAN this one may be metastable.", "In a cell of 64 sites with one k-point the highest compared wavenumber moved by -8%, so the methods aren't compared there, and HSE06 wasn't run.", "Its values may then still depend on the cell's size and the k-points.", "PBEsol has no values, as by our test it relaxed to another structure, or put the unpaired electrons elsewhere."], "structure_in_r²SCAN": {"shape": "One Bi lies 0.35 Å from a 4-fold site of Ge, with 1 C at 2.58 Å and 3 Ge at 2.73 Å. One C lies 0.48 Å from a 4-fold site of Ge, with 3 Ge at 2.02 Å and 1 Bi at 2.58 Å. Those two atoms are 2.58 Å apart.", "point_group": "C3v", "atoms_Å": {"C#1": "0.000 0.000 0.000", "Ge#2": "-1.397 -1.027 1.027", "Ge#3": "1.027 1.398 1.027", "Ge#4": "1.027 -1.027 -1.398", "Bi#5": "-1.488 1.489 -1.488"}, "largest_force_left_eV/Å": 0.004}, "electrons_in_r²SCAN": {"net_spin_μB": 0, "least_gap_within_one_spin_at_the_k_point_eV": 0.4, "energies_of_other_net_spins_above_it_unrelaxed_eV": {"2 μB": 0.32}}, "top_of_the_host's_phonon_bands_in_r²SCAN": "297 cm⁻¹, from the force constants of a perfect cell of 216 sites.", "local_modes": [{"r²SCAN_wavenumber_cm⁻¹": 587, "degeneracy": 2, "split_in_this_cell_into_cm⁻¹": [587, 587], "lies": "98% above the host's phonon bands", "shares_of_its_kinetic_energy": {"C#1": 0.93, "Ge#2": 0.02, "Ge#3": 0.02, "Ge#4": 0.02}, "isotopes_in_r²SCAN": [{"change": "¹³C in place of ¹²C at C#1", "wavenumber_cm⁻¹": 565, "shift_cm⁻¹": -21.3}], "by_method_cm⁻¹": {"r²SCAN": 587, "RPBE": 564}, "methods'_range_as_%_of_their_mean": 3.9}, {"r²SCAN_wavenumber_cm⁻¹": 303, "degeneracy": 1, "lies": "2% above the host's phonon bands", "shares_of_its_kinetic_energy": {"C#1": 0.24, "Ge#2": 0.05, "Ge#3": 0.05, "Ge#4": 0.05}, "moves_for_a_longest_of_1": {"C#1": "0.58 -0.58 0.58", "Ge#2": "-0.11 0.11 -0.11", "Ge#3": "-0.11 0.11 -0.11", "Ge#4": "-0.11 0.11 -0.11"}, "changes_of_bonds_with_those_moves": {"C#1–Ge#2": -0.22, "C#1–Ge#3": -0.23, "C#1–Ge#4": -0.23, "C#1–Bi#5": 1.01}, "direction_of_C#1's_move": "0° from a ⟨111⟩ direction", "isotopes_in_r²SCAN": [{"change": "¹³C in place of ¹²C at C#1", "wavenumber_cm⁻¹": 300, "shift_cm⁻¹": -2.5}], "by_method_cm⁻¹": {"r²SCAN": 303, "RPBE": 323}, "methods'_range_as_%_of_their_mean": 6.6}], "light_atoms_in_r²SCAN": [{"atom": "C#1", "neighbours_Å": {"Ge#2": 2.015, "Ge#3": 2.016, "Ge#4": 2.016, "Bi#5": 2.578}, "principal_axes": [{"axis": "0.82 0.38 -0.44", "force_constant_eV/Å²": 14.2, "own_wavenumber_cm⁻¹": 566, "quartiles_cm⁻¹": [590, 590, 590]}, {"axis": "-0.03 -0.72 -0.69", "force_constant_eV/Å²": 14.1, "own_wavenumber_cm⁻¹": 566, "quartiles_cm⁻¹": [590, 590, 590]}, {"axis": "0.58 -0.58 0.58", "force_constant_eV/Å²": 2.6, "own_wavenumber_cm⁻¹": 243, "quartiles_cm⁻¹": [190, 250, 290]}]}], "bonds_by_method_Å": {"mean from C#1 to Ge#2, Ge#3 and Ge#4": {"r²SCAN": 2.016, "RPBE": 2.033}}, "host_crystal": {"primitive_cell_Å": ["0.0000 2.8289 -2.8289", "-2.8285 -2.8288 0.0000", "0.0000 2.8289 2.8289"], "supercell_matrices": {"64 sites": [[2, 4, 2], [2, 0, 2], [2, 0, -2]]}}, "run_times": ["r²SCAN relaxation, force constants and local modes, in VASP, in the small cell, on a 2×2×2 k-mesh (64 atoms): 5,198 s on 32 vCPUs (Intel Xeon).", "r²SCAN relaxation and displacements, in VASP, in the small cell (64 atoms): 2,186 s on 16 vCPUs (AMD EPYC).", "PBEsol relaxation and displacements, in VASP, in the small cell, on a 2×2×2 k-mesh (64 atoms): 2,062 s on 32 vCPUs (Intel Xeon).", "RPBE relaxation and displacements, in VASP, in the small cell, on a 2×2×2 k-mesh (64 atoms): 2,410 s on 32 vCPUs (AMD EPYC).", "r²SCAN single point at another spin, in VASP, in the small cell, on a 2×2×2 k-mesh (64 atoms): 533 s on 32 vCPUs (AMD EPYC)."]}